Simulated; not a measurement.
{"formula": "Ag2CuAuF6", "space_group": "P-1", "property": "electric field gradients and quadrupole couplings", "method": {"name": "r²SCAN", "program": "dft", "known_error": "These runs use the DFT code's usual PAW data, as the ground state did."}, "notes": ["The gradients are for atoms at rest. Vzz is the tensor's principal value of largest size. A coupling is the size of eQVzz/h, for the isotope's tabulated quadrupole moment Q (Stone, IAEA, INDC(NDS)-0833, 2021). A site's number counts its element's sites in the structure's order.", "Spin–orbit coupling is left out, which can move the gradients at and beside Au. In our tests it moved some heavy elements' by next to nothing, and Bi's in Bi₂Se₃ by over half.", "The gradients are those of the magnetic state, whose order, uneven filling of the orbitals or slight distortion can give a site a gradient or an asymmetry that the structure's symmetry forbids. Where it makes a site's atoms differ, the largest is given. An NQR line leaves out the hyperfine field of that order, which would split it.", "The remaining notes are on the crystal's structure and ground state.", "r²SCAN can choose the wrong magnetic order, or give one to a crystal that really has none."], "caution": "The crystal's structure or ground state is in some doubt; see the notes after the results.", "values": {"sites": {"Ag": {"Vzz_1e21_V_per_m2": -8.05, "asymmetry": 0.38}, "Cu": {"Vzz_1e21_V_per_m2": -18.0, "asymmetry": 0.39, "isotope": "63Cu", "quadrupole_coupling_size_MHz": 95.7, "highest_NQR_line_MHz": 49.0}, "Au": {"Vzz_1e21_V_per_m2": 5.71, "asymmetry": 0.51, "Vzz_axis": "at 90° to its shortest bond (to F)", "isotope": "197Au", "quadrupole_coupling_size_MHz": 75.6, "highest_NQR_line_MHz": 39.4}, "F1": {"Vzz_1e21_V_per_m2": 12.7, "asymmetry": 0.24}, "F2": {"Vzz_1e21_V_per_m2": 8.63, "asymmetry": 0.66}, "F3": {"Vzz_1e21_V_per_m2": 15.9, "asymmetry": 0.42}}}, "structure": {"cell": {"a": 5.114, "b": 5.665, "c": 5.63, "alpha": 116.84, "beta": 89.62, "gamma": 108.71}, "sites": [["Ag", "2i", 0.3011, 0.4908, 0.7092], ["Cu", "1a", 0, 0, 0], ["Au", "1f", 0.5, 0, 0.5], ["F", "2i", 0.1156, 0.8016, 0.5841], ["F", "2i", 0.2548, 0.3573, 0.0796], ["F", "2i", 0.2859, 0.9154, 0.1352]], "relaxed_in": "r²SCAN", "starting_structure": "a calculated one from the Alexandria database"}, "ground_state": {"method": "r²SCAN", "program": "dft", "energy_above_hull_meV_per_atom": 68, "magnetic_order": "antiferromagnetic"}, "notes_on_the_results": {"notes": ["By Löwdin's projections in the DFT code, Au's d orbitals hold 9.24 electrons, and dxy + dx²−y² − (dxz + dyz)/2 − dz² is −0.45, with z along the axis of Vzz. These counts move charge from anions to cations, so they compare only between sites with like neighbours, and to about 0.03 electron. A positive imbalance makes Vzz more positive, but uneven p orbitals, which aren't counted, often outweigh it.", "The gradient at Au is less sure than the known error says. Those of linear gold(I) were 11 to 38% too small, and those of square-planar gold(III) up to 1.9 mm/s off, most of all where the measured one is near zero.", "The remaining notes are on the crystal's structure and ground state.", "Without a U, the gap in r²SCAN of a compound with moments on an open d shell can be several times too narrow."]}, "run_times": {"this_property": ["r²SCAN single point with electric field gradients (20 atoms, 144 k-points, spin-polarised): 26 s on 16 vCPUs (Intel Xeon).", "r²SCAN single point (20 atoms, 144 k-points, spin-polarised): 72 s on 16 vCPUs (AMD EPYC).", "Together these used 26 vCPU-minutes."]}}